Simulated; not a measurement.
{"formula": "Ag2HgSnS4", "space_group": "Pmn2_1", "property": "Pockels effect", "method": {"name": "r²SCAN perturbation theory for χ⁽²⁾, the Raman tensors and the Born charges, and r²SCAN+rVV10 finite displacements for the vibrations at Γ, in a clamped cell at 0 K and at low optical frequency", "program": "The DFT code, with our own scripts for combining those by Veithen, Gonze and Ghosez's formula", "known_error": "The error of these figures isn't known, since our tests against measurement counted no such run."}, "notes": ["Where a cation has a lone pair, as Pb, Bi and Sn can, r²SCAN can greatly overstate the polar distortion, as it did in PbTiO₃ and Sn₂P₂S₆.", "The values leave out spin–orbit coupling.", "The remaining notes are on the crystal's structure and ground state.", "r²SCAN+rVV10 puts Cu's and Ag's filled d levels too high, so such a compound's gap is typically 0.6 to 1.1 eV too narrow, and can close."], "caution": "Some of these results are doubtful; see the notes after them.", "structure": {"cell": {"a": 8.003, "b": 7.174, "c": 6.772}, "sites": [["Ag", "4b", 0.2545, 0.1692, 0], ["Hg", "2a", 0, 0.647, 0.0154], ["Sn", "2a", 0, 0.3323, 0.5142], ["S", "2a", 0, 0.3208, 0.158], ["S", "2a", 0, 0.6474, 0.6361], ["S", "4b", 0.243, 0.1636, 0.6296]], "relaxed_in": "r²SCAN+rVV10", "starting_structure": "a calculated one from the Materials Project"}, "values": {"largest_r_pm_per_V": null, "largest_n3r_pm_per_V": null, "largest_n3r_over_the_permittivity_along_the_field_pm_per_V": null}, "ground_state": {"method": "r²SCAN+rVV10", "program": "dft", "energy_above_hull_meV_per_atom": 17, "magnetic_order": "none"}, "notes_on_the_results": {"notes": ["This run failed a check, so its figures are only in these notes, as calculated, and aren't given as values. In r²SCAN+rVV10 the least direct gap is only 0.35 eV, under our limit of 0.7 eV, below which a response of third order depends strongly on the gap, and may not be converged.", "The electrons' response keeps r²SCAN's own gap, which is about 0.4 eV on its k-mesh, though a mesh can miss the band edges. The cell is clamped, as above its acoustic resonances, so the part that a piezoelectric strain adds is left out.", "r in pm/V, with its electrons' and its ions' parts in brackets, and x, y and z along a, b and c: r₃₃ = +9.75 (+5.44, +4.31), r₁₃ = −3.96 (+0.99, −4.94), r₄₂ = −3.23 (−1.62, −1.61), r₂₃ = −3.19 (−1.71, −1.48), r₅₁ = −2.25 (+0.95, −3.21), and symmetry gives the rest.", "The largest coefficient for any polarisation of the light and direction of the field is 9.75 pm/V, for light polarised along c and a field along c. The clamped permittivity along that field is 13.3.", "Of that coefficient, taken as positive, the electrons give +5.44 pm/V and the ions +4.31. The ions' largest parts come from the vibrations at 208 cm⁻¹ (+3.04 pm/V, with its kinetic energy 84% on S) and 52 cm⁻¹ (+0.78 pm/V, with 34% on Sn, 31% on Hg and 25% on Ag).", "The electrons' refractive index n at low frequency is 2.821 for light polarised along a, 2.793 along b and 2.871 along c. A field E changes the refractive index n by −n³rE/2.", "The product n³r reaches 231 pm/V, for about the same light and field as r.", "The ratio of n³r to the clamped permittivity along the field reaches 17.3 pm/V, for about the same light and field as r."]}, "run_times": {"this_property": ["r²SCAN DFPT Raman tensors and χ⁽²⁾ with their ground state (16 atoms, 48 k-points, 392-point k-mesh for the density and further k-points of its own for the field's response): 42 min on 16 vCPUs (Intel Xeon).", "r²SCAN+rVV10 finite-difference Γ-point phonons with their ground state, 2 runs (16 atoms): 16 s (96 k-points) and 44 s (420 k-points) on one H100 GPU.", "r²SCAN DFPT permittivity and Born charges with their ground state (16 atoms, 96 k-points, further k-points of its own for the field's response): 13 min on 4 vCPUs (Intel Xeon Platinum 8124M).", "Together these used 12 vCPU-hours and 60 s of an H100."]}}